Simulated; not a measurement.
{"formula": "KSn2(AsO4)3", "space_group": "R-3c", "property": "relaxed structure and formation energy", "method": {"name": "r²SCAN", "program": "dft", "known_error": "On oxides and halides in our tests, it missed measured formation enthalpies by 0.07 eV per atom and volumes by 1% on average. Its competing phases and elements may have used any of our builds. Put on one zero, their energies agreed within 0.13 meV per atom in nine of ten, but about one magnetic run in fifty ended in another state."}, "notes": ["A learned potential took the relaxation's first steps, and DFT finished it. No distortion of lower symmetry was looked for, except any that an order of spins or orbitals brings, so the crystal may be unstable against one.", "The values with spin–orbit coupling rest on a further run, with no atom moved. All the others leave it out.", "The hull is built from a list of measured and predicted phases of these elements, in the same method. Most of those were relaxed by a learned potential and then loosely by DFT, which in a few left the potential's cell as it was.", "A label such as O1 counts that element's sites, in the structure's order.", "The gap in r²SCAN is typically 20 to 30% too narrow, by our tests."], "structure": {"cell": {"a": 8.87, "c": 24.298}, "sites": [["K", "6b", 0, 0, 0], ["Sn", "12c", 0, 0, 0.1491], ["As", "18e", 0.2828, 0, 0.25], ["O", "36f", 0.0323, 0.1895, 0.905], ["O", "36f", 0.0637, 0.2157, 0.1945]], "relaxed_in": "r²SCAN", "before_relaxation": {"source": "a calculated one from the Materials Cloud three-dimensional crystals database, as copied in the data set Massive Atomic Diversity", "space_group": "R-3c", "cell": {"a": 8.927, "c": 24.431}, "sites": [["K", "6b", 0, 0, 0], ["Sn", "12c", 0, 0, 0.1494], ["As", "18e", 0.282, 0, 0.25], ["O", "36f", 0.0349, 0.1874, 0.9059], ["O", "36f", 0.0698, 0.2184, 0.1935]]}}, "values": {"formation_energy_eV_per_atom": -1.607, "energy_above_hull_meV_per_atom": 13, "cohesive_energy_eV_per_atom": 4.39, "band_gap_eV": 3.0, "gap_is_direct": true, "least_direct_gap_eV": 3.0, "density_g_per_cm3": 4.17, "volume_Å3_per_atom": 15.33, "magnetic_order": "none", "formation_energy_with_spin_orbit_eV_per_atom": -1.604, "band_gap_with_spin_orbit_eV": 3.0, "least_direct_gap_with_spin_orbit_eV": 3.0, "dimensions_of_bonding": 3, "is_polar": false, "nearest_neighbours_Å": {"As–O": 1.67, "Sn–O": 2.03, "K–O": 2.78}, "neighbours": {"K": "12 O (6 at 2.78 and 6 at 3.55 Å)", "Sn": "6 O (3 at 2.03 and 3 at 2.04 Å) [SnO₆ octahedron, angles 83 to 96°]", "As": "4 O (2 at 1.67 and 2 at 1.68 Å) [AsO₄ tetrahedron, angles 101 to 117°]", "O1": "1 As at 1.67 Å, 1 Sn at 2.04 Å (As–O–Sn 149°) and 1 K at 2.78 Å", "O2": "1 As at 1.68 Å, 1 Sn at 2.03 Å (As–O–Sn 142°) and 1 K at 3.55 Å"}, "shortest_distances_of_other_pairs_Å": {"K–Sn": 3.62, "K–As": 3.79}, "lowest_mixture_of_other_formulas": [{"formula": "SnAs2O7", "space_group": "P2_1/c", "share_of_atoms": 0.556, "formation_energy_eV_per_atom": -1.457, "structure_is_by_analogy": true}, {"formula": "KSnO(AsO4)", "space_group": "Pna2_1", "share_of_atoms": 0.444, "formation_energy_eV_per_atom": -1.779, "structure_is_from": "the Materials Project"}], "energy_above_that_mixture_meV_per_atom": -7}, "notes_on_the_results": {"notes": ["Through its 6 O, Sn shares corners with 6 As. Through its 4 O, As shares corners with 4 Sn. That count leaves out K.", "The formation energy is relative to bcc K, grey Sn, black As (not its usual form) and O₂ molecules.", "The crystal lies 13 meV per atom above another structure of this formula, one built by analogy with a form of KSn₂P₃O₁₂, in space group R-3. That structure has a formation energy of −1.620 eV per atom and 14.5 Å³ per atom, and is listed with 36 atoms in its primitive cell. On its own mesh of k-points, that structure's gap is 3.5 eV in r²SCAN.", "No moments survive from a start with parallel spins.", "The band gap is direct, at Γ."]}, "run_times": {"relaxation_and_ground_state": ["The learned potential PET-MAD, first guess at the structure, which DFT may not use (36 atoms): 15 s on 4 vCPUs (Intel Xeon).", "r²SCAN single point, 2 runs (36 atoms, 16 k-points): 11 s and 24 s (spin-polarised) on 4 vCPUs (AMD EPYC).", "r²SCAN single point (36 atoms, 108 k-points): 12 s on 16 vCPUs (AMD EPYC).", "r²SCAN relaxation (36 atoms, 16 k-points, 6 steps): 11 s on 16 vCPUs (AMD EPYC).", "r²SCAN single point with band energies (36 atoms, 16 k-points, bands at 28 k-points): 13 s on 16 vCPUs (AMD EPYC).", "r²SCAN single point with band energies (36 atoms, 16 k-points, bands at 3 k-points): 14 s on 4 vCPUs (AMD EPYC).", "r²SCAN+SOC single point with band energies (36 atoms, 16 k-points, bands at 7 k-points): 19 s on 16 vCPUs (AMD EPYC).", "Together these used 19 vCPU-minutes."]}}